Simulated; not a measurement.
{"material": "amorphous SiO₂/largely crystalline HfO₂ with an oxide layer of 50% Li and 50% Sr", "family": "dipole layers between amorphous silica and largely crystalline hafnia", "design": {"dopant": "Sr", "codopant": "Li", "share": 50}, "added_cations_1e14_per_cm2": {"Li": 3.63, "Sr": 3.63}, "method": "Learned potentials made this structure. NEP89 quenched the two films, and PET-MAD relaxed them, and then, with every mass set to 25 u, melted the middle of the stack at 5000 K, held it at 3200 K for 4.5 ps, cooled it to 1400 K in 9 ps and then to 100 K, and relaxed it. r²SCAN at 500 eV (PAW, Γ point, dipole correction) then relaxed it for up to 12 steps, towards 0.12 eV/Å. Atoms tagged 0 stayed where the potentials put them, and those tagged 2 moved as one body. The undoped stacks' and crystalline oxides' values were calculated beforehand in the DFT code, with the same PAW files. A threshold shift is the vacuum step of a blank, which is the same stack with a layer of HfO₂, less this stack's.", "check_against_measurements": "This method missed its check: for six elements, differences between mean shifts were 0.32 V off, where 0.25 was allowed and predicting no change gives 0.44. That supports a large change's direction, and not its size. The other quantities are unchecked. No measured shift was compared for Li. Measured with Sr alone, in other stacks: the most negative of five caps of unknown dose (Kirsch et al., Applied Physics Letters, 2008), whose shifts were 0.25 to 0.6 V in size (Sivasubramani et al., VLSI Symposium 2007).", "limits": "There is no silicon channel, gate metal or fixed charge, and the layer was put at the interface by hand. The potentials have no explicit long-range electrostatics. PET-MAD's energies favour large dipoles more than r²SCAN's do, so it probably exaggerates differences between layers. The slab's free faces can set its gap. The melt's height is fixed by an assumed volume for each oxide, which the added thickness mostly repeats.", "note": "This is one small glass. Its step scatters from glass to glass by 0.6 to 1.2 V, depending on the layer, so only the mean of many is a prediction. A state's shares are as the DFT code divides it among the atoms, and another division would give other shares.", "zero_of_the_shifts": "The blank only adds HfO₂ to HfO₂, which should shift nothing, yet its vacuum step lies 0.26 ± 0.05 V from that of the stack with no layer, for an unknown cause. So the zero of these shifts is unsure by about that much, and those from the blank were mostly more negative than the measured ones.", "threshold_shift_of_all_cells_V": {"mean": -0.884, "standard_error": 0.082, "cells": 128, "mean_from_the_stack_with_no_layer": -0.619}, "r2SCAN": {"vacuum_step_hafnia_less_silica_eV": -1.959, "slab_gap_eV": 3.852, "highest_filled_state_shares": {"O": 0.94, "Si": 0.05, "Hf": 0.0, "Sr": 0.01, "Li": 0.0}, "lowest_empty_state_shares": {"O": 0.4, "Si": 0.0, "Hf": 0.6, "Sr": 0.0, "Li": 0.0}, "threshold_shift_V": 0.101, "largest_force_left_eV_per_angstrom": 0.034, "dopants": {"Li": {"effective_coordination_number": 2.64, "oxygen_bond_angstrom": 1.975, "share_of_its_oxygens_on_Si": 0.92, "share_of_its_oxygens_on_Hf": 0.15}, "Sr": {"effective_coordination_number": 4.89, "oxygen_bond_angstrom": 2.5, "share_of_its_oxygens_on_Si": 0.58, "share_of_its_oxygens_on_Hf": 0.47}}, "Si_O_Si_bridges": 44, "oxygens_on_one_Si": 10, "O_O_bonds": 0}, "structure_from_the_learned_potentials": {"cell_angstrom": [10.5, 10.5, 28.0], "elements": "O O Si O Si O O O O O Si Si O O O O O O O Si O O Si O O O O O Si O O O O Si O Si O Si O O Si O O O Si O O O Si O Si Si Si Si Si O O O O O O O O O Si Si Si Si O Si O Si Hf O O O Hf Hf O O O O O O Hf Hf O O O O O O O O O O O O O O O Hf Hf O O Hf Hf O O Hf Hf O O O Hf O O Hf Hf Hf O Hf O O O O O Hf O O Hf Hf O Hf O O O O Hf Hf O O Hf Hf Sr O O Li O Sr O O Li Li Sr Sr O Li", "tags": "00010011011110000011101100110101000001010110010010111111110011111000000011221221212122212111122122222211211112222122112211212112221121111212111211111111111111", "positions_angstrom": [[3.497, 2.172, 6.112], [4.709, 10.22, 8.439], [0.591, 2.062, 8.474], [7.852, 2.536, 9.804], [2.102, 1.363, 6.122], [1.678, 7.81, 5.014], [0.923, 2.267, 10.013], [1.614, 1.904, 12.432], [9.574, 1.588, 8.13], [8.494, 0.419, 10.444], [6.846, 5.825, 9.631], [0.204, 2.445, 13.107], [6.802, 2.668, 12.077], [1.025, 2.388, 5.456], [9.637, 4.157, 6.205], [4.038, 8.484, 5.666], [7.383, 0.137, 8.081], [5.687, 0.768, 6.272], [7.957, 7.089, 9.785], [6.473, 4.233, 12.236], [9.501, 2.685, 12.013], [10.448, 8.305, 8.747], [4.642, 1.006, 9.478], [7.26, 5.004, 11.024], [1.365, 6.654, 7.394], [8.922, 6.267, 7.825], [10.389, 6.061, 10.084], [2.334, 7.726, 9.604], [2.509, 8.99, 5.772], [4.336, 8.475, 10.749], [2.26, 10.498, 5.247], [3.285, 1.273, 10.41], [4.19, 7.248, 8.042], [8.236, 1.189, 8.949], [9.948, 6.637, 5.479], [6.011, 10.142, 7.413], [7.526, 5.428, 5.785], [3.982, 7.197, 9.734], [5.747, 3.474, 6.186], [0.01, 6.083, 12.869], [4.978, 2.168, 6.726], [0.601, 3.755, 13.993], [10.144, 1.368, 14.233], [4.911, 2.234, 8.369], [9.001, 5.64, 6.333], [4.816, 4.26, 12.15], [5.216, 6.1, 6.146], [1.629, 1.094, 7.67], [8.489, 1.037, 14.346], [0.963, 3.523, 7.834], [1.029, 5.346, 13.823], [9.483, 6.971, 9.142], [8.126, 1.81, 11.403], [1.71, 1.159, 10.931], [4.257, 8.396, 12.38], [5.455, 6.46, 9.968], [1.207, 6.14, 15.255], [1.086, 10.247, 10.914], [6.573, 4.87, 8.239], [2.074, 9.091, 7.324], [3.225, 5.882, 10.702], [5.73, 0.786, 10.603], [8.171, 10.27, 15.287], [2.785, 8.527, 12.994], [3.818, 5.564, 12.198], [6.244, 4.941, 6.632], [4.938, 7.596, 6.674], [1.471, 7.997, 8.32], [6.199, 8.6, 6.946], [1.042, 6.544, 5.795], [1.518, 5.007, 5.512], [0.704, 3.779, 6.231], [9.939, 9.008, 18.781], [1.097, 10.303, 19.369], [6.378, 6.499, 21.171], [9.878, 3.976, 20.981], [6.248, 3.76, 18.89], [8.128, 5.384, 21.463], [8.124, 9.263, 22.917], [6.967, 4.582, 17.176], [6.378, 3.975, 20.979], [4.873, 5.025, 15.736], [2.878, 6.498, 21.172], [6.649, 1.988, 18.094], [4.628, 5.385, 21.463], [1.126, 0.136, 21.449], [8.131, 6.824, 22.983], [8.114, 4.863, 19.371], [9.877, 1.256, 21.163], [5.078, 2.045, 15.598], [1.058, 5.278, 19.341], [8.086, 10.291, 19.175], [4.768, 5.164, 19.28], [4.625, 9.264, 22.921], [4.628, 6.823, 22.986], [1.402, 2.91, 18.382], [6.375, 9.227, 20.967], [4.626, 4.01, 22.932], [9.878, 6.502, 21.161], [4.626, 1.568, 22.978], [9.878, 9.23, 20.965], [6.379, 7.974, 22.554], [4.579, 6.509, 17.032], [6.246, 10.078, 17.175], [2.878, 9.225, 20.967], [8.176, 6.274, 17.839], [10.085, 3.707, 18.863], [6.872, 4.624, 13.746], [4.714, 10.454, 19.324], [1.127, 5.384, 21.462], [9.878, 7.972, 22.548], [1.128, 4.01, 22.934], [1.127, 1.568, 22.98], [2.787, 5.556, 17.453], [2.878, 7.973, 22.554], [2.877, 1.251, 21.162], [9.325, 2.23, 17.874], [6.28, 3.706, 15.448], [9.878, 2.718, 22.561], [6.377, 2.717, 22.559], [9.674, 7.498, 17.274], [4.823, 1.117, 17.403], [8.126, 4.01, 22.935], [1.41, 8.009, 18.281], [2.876, 3.974, 20.978], [6.548, 7.3, 17.193], [4.098, 7.821, 15.788], [4.626, 0.135, 21.447], [1.123, 6.823, 22.983], [6.377, 1.251, 21.165], [8.109, 0.748, 17.246], [2.867, 4.162, 18.881], [8.127, 1.568, 22.982], [2.876, 9.342, 18.812], [9.848, 4.991, 17.343], [4.32, 2.815, 18.42], [8.074, 7.736, 19.226], [1.126, 9.263, 22.92], [0.893, 6.325, 17.24], [8.127, 0.138, 21.448], [4.456, 7.962, 18.678], [7.879, 2.221, 15.318], [6.319, 8.865, 18.846], [2.877, 2.717, 22.557], [0.963, 1.278, 16.7], [5.352, 9.444, 12.952], [7.969, 0.77, 12.835], [9.469, 5.23, 11.549], [4.709, 6.817, 12.762], [0.886, 8.066, 11.624], [2.57, 5.313, 13.198], [9.843, 10.192, 17.258], [6.72, 9.835, 11.184], [1.498, 5.194, 9.609], [6.302, 8.671, 15.043], [4.732, 1.338, 12.697], [3.064, 0.13, 17.254], [2.835, 7.402, 14.523]]}, "structure_after_r2SCAN": {"cell_angstrom": [10.5, 10.5, 28.0], "elements": "O O Si O Si O O O O O Si Si O O O O O O O Si O O Si O O O O O Si O O O O Si O Si O Si O O Si O O O Si O O O Si O Si Si Si Si Si O O O O O O O O O Si Si Si Si O Si O Si Hf O O O Hf Hf O O O O O O Hf Hf O O O O O O O O O O O O O O O Hf Hf O O Hf Hf O O Hf Hf O O O Hf O O Hf Hf Hf O Hf O O O O O Hf O O Hf Hf O Hf O O O O Hf Hf O O Hf Hf Sr O O Li O Sr O O Li Li Sr Sr O Li", "tags": "00010011011110000011101100110101000001010110010010111111110011111000000011221221212122212111122122222211211112222122112211212112221121111212111211111111111111", "positions_angstrom": [[3.497, 2.172, 6.112], [4.709, 10.22, 8.439], [0.591, 2.062, 8.474], [7.839, 2.497, 9.84], [2.102, 1.363, 6.122], [1.678, 7.81, 5.014], [0.969, 2.203, 10.007], [1.707, 1.728, 12.376], [9.574, 1.588, 8.13], [8.566, 0.359, 10.366], [6.888, 5.839, 9.6], [0.284, 2.231, 13.024], [6.925, 2.575, 12.172], [1.025, 2.388, 5.456], [9.637, 4.157, 6.205], [4.038, 8.484, 5.666], [7.383, 0.137, 8.081], [5.687, 0.768, 6.272], [7.983, 7.118, 9.789], [6.621, 4.165, 12.147], [9.561, 2.509, 11.979], [10.448, 8.305, 8.747], [4.702, 0.999, 9.47], [7.365, 4.94, 10.925], [1.365, 6.654, 7.394], [8.922, 6.267, 7.825], [10.406, 6.051, 10.047], [2.312, 7.609, 9.594], [2.509, 8.99, 5.772], [4.263, 8.422, 10.742], [2.26, 10.498, 5.247], [3.362, 1.238, 10.398], [4.19, 7.248, 8.042], [8.236, 1.189, 8.949], [9.948, 6.637, 5.479], [6.011, 10.142, 7.413], [7.526, 5.428, 5.785], [3.993, 7.148, 9.705], [5.747, 3.474, 6.186], [0.121, 5.871, 12.772], [4.978, 2.168, 6.726], [0.655, 3.524, 13.934], [10.277, 1.024, 14.03], [4.911, 2.234, 8.369], [9.001, 5.64, 6.333], [4.983, 4.176, 12.024], [5.216, 6.1, 6.146], [1.629, 1.094, 7.67], [8.636, 0.676, 14.148], [0.963, 3.523, 7.834], [1.161, 5.078, 13.65], [9.494, 6.977, 9.131], [8.168, 1.694, 11.371], [1.791, 1.06, 10.847], [4.241, 8.29, 12.36], [5.523, 6.508, 9.968], [1.482, 5.877, 15.045], [1.2, 10.134, 10.767], [6.573, 4.87, 8.239], [2.074, 9.091, 7.324], [3.319, 5.755, 10.564], [5.807, 0.75, 10.583], [8.398, 9.841, 14.999], [2.794, 8.451, 13.029], [3.895, 5.394, 12.049], [6.244, 4.941, 6.632], [4.938, 7.596, 6.674], [1.471, 7.997, 8.32], [6.199, 8.6, 6.946], [1.042, 6.544, 5.795], [1.518, 5.007, 5.512], [0.704, 3.779, 6.231], [10.238, 8.508, 18.47], [1.397, 9.807, 19.043], [6.671, 5.956, 20.85], [10.171, 3.433, 20.66], [6.524, 3.244, 18.579], [8.421, 4.84, 21.142], [8.417, 8.72, 22.596], [7.196, 4.109, 16.874], [6.671, 3.431, 20.658], [5.044, 4.516, 15.465], [3.171, 5.955, 20.851], [6.912, 1.457, 17.848], [4.92, 4.841, 21.142], [1.419, -0.407, 21.128], [8.424, 6.281, 22.662], [8.399, 4.335, 19.05], [10.17, 0.712, 20.842], [5.323, 1.621, 15.278], [1.339, 4.751, 19.038], [8.377, 9.765, 18.873], [5.045, 4.644, 18.974], [4.918, 8.72, 22.6], [4.921, 6.28, 22.665], [1.678, 2.423, 18.009], [6.668, 8.684, 20.646], [4.919, 3.467, 22.611], [10.171, 5.958, 20.84], [4.918, 1.025, 22.656], [10.171, 8.687, 20.644], [6.671, 7.43, 22.232], [4.844, 6.013, 16.767], [6.517, 9.576, 16.864], [3.171, 8.681, 20.646], [8.446, 5.782, 17.541], [10.362, 3.204, 18.534], [7.105, 4.61, 13.625], [4.995, 9.944, 19.005], [1.419, 4.841, 21.141], [10.171, 7.428, 22.227], [1.421, 3.467, 22.613], [1.42, 1.024, 22.658], [3.061, 5.06, 17.18], [3.171, 7.43, 22.233], [3.17, 0.708, 20.84], [9.61, 1.704, 17.599], [6.527, 3.335, 15.126], [10.17, 2.174, 22.24], [6.67, 2.173, 22.238], [9.956, 7.002, 17.024], [5.108, 0.631, 17.056], [8.419, 3.466, 22.614], [1.7, 7.513, 18.016], [3.169, 3.431, 20.657], [6.821, 6.809, 16.883], [4.338, 7.395, 15.618], [4.919, -0.408, 21.126], [1.416, 6.28, 22.662], [6.67, 0.708, 20.844], [8.381, 0.246, 16.985], [3.151, 3.636, 18.562], [8.42, 1.025, 22.66], [3.185, 8.848, 18.488], [10.123, 4.496, 17.032], [4.602, 2.314, 18.08], [8.329, 7.204, 18.941], [1.419, 8.719, 22.598], [1.175, 5.835, 17.011], [8.42, -0.406, 21.127], [4.745, 7.442, 18.426], [8.076, 1.82, 15.169], [6.591, 8.35, 18.53], [3.17, 2.174, 22.236], [1.25, 0.743, 16.381], [5.396, 9.278, 12.916], [7.992, 0.529, 12.682], [9.566, 5.089, 11.438], [4.652, 6.69, 12.705], [0.878, 8.012, 11.637], [2.641, 4.92, 12.942], [10.116, 9.673, 16.939], [6.831, 9.792, 11.135], [1.557, 5.315, 9.46], [6.538, 8.178, 14.73], [4.778, 1.166, 12.7], [3.359, -0.365, 16.926], [2.924, 7.241, 14.475]]}, "run_times": ["melt and quench of 2 cells with the learned potential PET-MAD, 64 runs (158 atoms): 2,682 to 5,552 s each on 4 vCPUs (AMD EPYC, Intel Xeon).", "r²SCAN relaxation, 128 runs (158 atoms): 75 to 1,528 s each on 16 vCPUs (AMD EPYC, Intel Xeon).", "HSE06 single point, 4 runs (158 atoms): 374 to 922 s each on 16 vCPUs (AMD EPYC, Intel Xeon)."]}